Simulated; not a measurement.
{"formula": "SiS2", "space_group": "Ibam", "property": "formation and cohesive energy", "units": {"formation energy": "eV per atom", "cohesive energy": "eV per atom"}, "notes": ["The measured volume is a single paper's, mostly at room temperature, and other papers' can differ from it by 1 or 2%.", "These energies are for 0 K, without zero-point motion, and without spin–orbit coupling unless their method names it.", "The starting structure is a measured one from the Crystallography Open Database, with 6 atoms in the primitive cell.", "A method without structure_from relaxed the crystal itself. Its time sums all of its runs on this crystal, with any search of magnetic orders. A method with structure_from starts from that ground state, whose runs its time leaves out, and so does one with relaxed_again_from, which then relaxes the crystal by its own method. Runs on elements and free atoms, which many crystals share, are mostly left out too. Machines differ, so like runs' times can differ severalfold. K-points are counted before symmetry."], "caution": "Some of these results are doubtful; see the notes after them.", "calculated": {"learned potentials": [{"method": "MACE-MPA-0 (a learned potential that was trained on PBE), at its own relaxed structure and not DFT's", "program": "UPET 0.3.1; MACE 0.3.16; ASE 3.30", "values": {"formation energy": -0.676}, "vCPU_hours": 0.51, "longest_run": "The learned potentials MACE-MPA-0, PET-MAD, PET-OMat and PET-OMATPES, relaxation in each (32 atoms): 1.9 min on 4 vCPUs (AMD EPYC)", "time_is_shared_with": ["PET-MAD", "PET-OMATPES", "PET-OMat"]}, {"method": "PET-MAD (a learned potential that was trained on r²SCAN), at its own relaxed structure and not DFT's", "program": "UPET 0.3.1; MACE 0.3.16; ASE 3.30", "values": {"formation energy": -0.751}, "vCPU_hours": 0.51, "longest_run": "The learned potentials MACE-MPA-0, PET-MAD, PET-OMat and PET-OMATPES, relaxation in each (32 atoms): 1.9 min on 4 vCPUs (AMD EPYC)", "time_is_shared_with": ["PET-OMATPES", "PET-OMat", "MACE-MPA-0"]}, {"method": "PET-OMat (a learned potential that was trained on PBE), at its own relaxed structure and not DFT's", "program": "UPET 0.3.1; MACE 0.3.16; ASE 3.30", "values": {"formation energy": -0.676}, "vCPU_hours": 0.51, "longest_run": "The learned potentials MACE-MPA-0, PET-MAD, PET-OMat and PET-OMATPES, relaxation in each (32 atoms): 1.9 min on 4 vCPUs (AMD EPYC)", "time_is_shared_with": ["PET-MAD", "PET-OMATPES", "MACE-MPA-0"]}, {"method": "PET-OMATPES (a learned potential that was trained on r²SCAN), at its own relaxed structure and not DFT's", "program": "UPET 0.3.1; MACE 0.3.16; ASE 3.30", "values": {"formation energy": -0.755}, "vCPU_hours": 0.51, "longest_run": "The learned potentials MACE-MPA-0, PET-MAD, PET-OMat and PET-OMATPES, relaxation in each (32 atoms): 1.9 min on 4 vCPUs (AMD EPYC)", "time_is_shared_with": ["PET-MAD", "PET-OMat", "MACE-MPA-0"]}], "the local density approximation": [{"method": "LDA", "program": "our DFT code", "notes": ["Its PAW files were made for PBE, and in tests two programs' LDA formation energies typically differed by 0.01 eV per atom, and by 0.02 in oxides."], "values": {"formation energy": -0.653}, "volume_above_measured_percent": -7.4, "vCPU_hours": 0.03, "longest_run": "Our DFT code, LDA relaxation (6 atoms, 300 k-points, 5 steps): 7 s on 4 vCPUs (AMD EPYC)"}], "GGAs": [{"method": "BLYP", "program": "our DFT code", "caution": "Some of these results are doubtful; see the notes after them.", "values": {"formation energy": -0.696}, "volume_above_measured_percent": 268.2, "vCPU_hours": 0.07, "longest_run": "Our DFT code, BLYP relaxation (6 atoms, 72 k-points, 30 steps): 33 s on 4 vCPUs (AMD EPYC)"}, {"method": "PBE", "program": "VASP 6.6.1", "caution": "Some of these results are doubtful; see the notes after them.", "values": {"formation energy": -0.68}, "volume_above_measured_percent": 34.0}, {"method": "PBE", "program": "our DFT code", "caution": "Some of these results are doubtful; see the notes after them.", "values": {"formation energy": -0.682}, "volume_above_measured_percent": 34.1, "vCPU_hours": 0.034, "longest_run": "Our DFT code, PBE relaxation (6 atoms, 72 k-points, 11 steps): 7 s on 4 vCPUs (AMD EPYC)"}, {"method": "PBEsol", "program": "our DFT code", "values": {"formation energy": -0.665}, "volume_above_measured_percent": 6.2, "vCPU_hours": 0.033, "longest_run": "Our DFT code, PBEsol relaxation (6 atoms, 72 k-points, 10 steps): 7 s on 4 vCPUs (AMD EPYC)"}, {"method": "PBEsol", "program": "VASP 6.6.1", "values": {"formation energy": -0.663}, "volume_above_measured_percent": 6.1}, {"method": "revPBE", "program": "our DFT code", "caution": "Some of these results are doubtful; see the notes after them.", "values": {"formation energy": -0.697}, "volume_above_measured_percent": 95.4, "vCPU_hours": 0.037, "longest_run": "Our DFT code, revPBE relaxation (6 atoms, 72 k-points, 14 steps): 10 s on 4 vCPUs (AMD EPYC)"}, {"method": "RPBE", "program": "our DFT code", "caution": "Some of these results are doubtful; see the notes after them.", "values": {"formation energy": -0.7}, "volume_above_measured_percent": 63.3, "vCPU_hours": 0.036, "longest_run": "Our DFT code, RPBE relaxation (6 atoms, 72 k-points, 11 steps): 8 s on 4 vCPUs (AMD EPYC)"}], "GGAs with dispersion forces": [{"method": "BEEF-vdW", "program": "VASP 6.6.1", "values": {"formation energy": -0.696}, "volume_above_measured_percent": 13.6}, {"method": "optB86b-vdW", "program": "VASP 6.6.1", "values": {"formation energy": -0.661}, "volume_above_measured_percent": -1.8}, {"method": "optB88-vdW", "program": "VASP 6.6.1", "values": {"formation energy": -0.663}, "volume_above_measured_percent": -0.6}, {"method": "PBE+D3", "program": "our DFT code", "values": {"formation energy": -0.662}, "volume_above_measured_percent": -3.3, "vCPU_hours": 0.031, "longest_run": "Our DFT code, PBE+D3 relaxation (6 atoms, 72 k-points, 9 steps): 6 s on 4 vCPUs (AMD EPYC)"}, {"method": "rev-vdW-DF2", "program": "VASP 6.6.1", "values": {"formation energy": -0.658}, "volume_above_measured_percent": -1.6}, {"method": "revPBE+D3", "program": "our DFT code", "values": {"formation energy": -0.662}, "volume_above_measured_percent": -9.5, "vCPU_hours": 0.03, "longest_run": "Our DFT code, revPBE+D3 relaxation (6 atoms, 72 k-points, 9 steps): 5 s on 4 vCPUs (AMD EPYC)"}, {"method": "rVV10", "program": "VASP 6.6.1", "values": {"formation energy": -0.637}, "volume_above_measured_percent": -1.6}, {"method": "vdW-DF-cx", "program": "VASP 6.6.1", "values": {"formation energy": -0.662}, "volume_above_measured_percent": -1.6}, {"method": "vdW-DF2", "program": "VASP 6.6.1", "values": {"formation energy": -0.648}, "volume_above_measured_percent": 7.4}, {"method": "vdW-DF3-opt2", "program": "VASP 6.6.1", "values": {"formation energy": -0.654}, "volume_above_measured_percent": -3.5}, {"method": "BEEF-vdW, with its ensemble's spread", "program": "VASP 6.6.1", "relaxed_again_from": "r²SCAN+rVV10", "uncertainty_of_the_calculation": {"formation energy": 0.04}, "values": {"formation energy": -0.696}}], "meta-GGAs": [{"method": "LAK", "program": "VASP 6.6.1", "values": {"formation energy": -0.757}, "volume_above_measured_percent": 2.3}, {"method": "MS2", "program": "VASP 6.6.1", "values": {"formation energy": -0.729}, "volume_above_measured_percent": 15.4}, {"method": "OFR2", "program": "VASP 6.6.1", "notes": ["In our tests this functional took one or more elements, which it isn't run on, to energies that seem too low by over 0.1 eV per atom. A compound could do the same."], "values": {"formation energy": -0.66}, "volume_above_measured_percent": 2.3}, {"method": "revTPSS", "program": "VASP 6.6.1", "notes": ["In our tests this functional took one or more elements, which it isn't run on, to energies that seem too low by over 0.1 eV per atom. A compound could do the same."], "caution": "Some of these results are doubtful; see the notes after them.", "values": {"formation energy": -0.735}, "volume_above_measured_percent": 60.6}, {"method": "r²SCAN", "program": "our DFT code", "values": {"formation energy": -0.759, "cohesive energy": 4.28}, "volume_above_measured_percent": 7.7, "vCPU_hours": 0.027, "longest_run": "Our DFT code, r²SCAN relaxation (6 atoms, 72 k-points, 7 steps): 6 s on 4 vCPUs (AMD EPYC)"}, {"method": "r²SCAN", "program": "VASP 6.6.1", "values": {"formation energy": -0.76, "cohesive energy": 4.27}, "volume_above_measured_percent": 7.7}, {"method": "r²SCAN", "program": "ABINIT 10.8.3", "values": {"formation energy": -0.761}, "volume_above_measured_percent": 7.7}, {"method": "r²SCAN+D3", "program": "our DFT code", "values": {"formation energy": -0.75}, "volume_above_measured_percent": -1.5, "vCPU_hours": 0.03, "longest_run": "Our DFT code, r²SCAN+D3 relaxation (6 atoms, 72 k-points, 9 steps): 7 s on 4 vCPUs (AMD EPYC)"}, {"method": "r²SCAN+D4", "program": "our DFT code", "values": {"formation energy": -0.753}, "volume_above_measured_percent": -0.2, "vCPU_hours": 0.038, "longest_run": "Our DFT code, r²SCAN+D4 single point with band energies (6 atoms, 72 k-points, bands at 18 k-points): 10 s on 4 vCPUs (AMD EPYC 7R43)"}, {"method": "r²SCAN+rVV10", "program": "our DFT code", "values": {"formation energy": -0.747, "cohesive energy": 4.4}, "volume_above_measured_percent": -1.3, "vCPU_hours": 0.03, "longest_run": "Our DFT code, r²SCAN+rVV10 relaxation (6 atoms, 72 k-points, 9 steps): 7 s on 4 vCPUs (AMD EPYC 9R45)"}, {"method": "r²SCAN-L", "program": "VASP 6.6.1", "notes": ["In our tests this functional took one or more elements, which it isn't run on, to energies that seem too low by over 0.1 eV per atom. A compound could do the same."], "values": {"formation energy": -0.705}, "volume_above_measured_percent": 5.2}, {"method": "SCAN", "program": "VASP 6.6.1", "values": {"formation energy": -0.766}, "volume_above_measured_percent": 3.9}], "hybrid functionals": [{"method": "B3LYP", "program": "our DFT code", "caution": "Some of these results are doubtful; see the notes after them.", "values": {"formation energy": -0.767}, "volume_above_measured_percent": 207.6, "vCPU_hours": 0.4, "longest_run": "Our DFT code, B3LYP relaxation (6 atoms, 3×3×3 k-mesh, 22 steps): 51 s on 16 vCPUs (AMD EPYC)"}, {"method": "HSE06", "program": "our DFT code", "caution": "Some of these results are doubtful; see the notes after them.", "values": {"formation energy": -0.761}, "volume_above_measured_percent": 29.1, "vCPU_hours": 0.21, "longest_run": "Our DFT code, HSE06 relaxation (6 atoms, 3×3×3 k-mesh, 9 steps): 26 s on 16 vCPUs (Intel Xeon)"}, {"method": "HSE06", "program": "VASP 6.6.1", "caution": "Some of these results are doubtful; see the notes after them.", "values": {"formation energy": -0.755}, "volume_above_measured_percent": 28.9}, {"method": "HSE06+D3", "program": "our DFT code", "values": {"formation energy": -0.737}, "volume_above_measured_percent": -5.8, "vCPU_hours": 0.16, "longest_run": "Our DFT code, HSE06+D3 relaxation (6 atoms, 3×3×3 k-mesh, 8 steps): 18 s on 16 vCPUs (Intel Xeon)"}, {"method": "HSEsol", "program": "our DFT code", "values": {"formation energy": -0.748}, "volume_above_measured_percent": 8.1, "vCPU_hours": 0.4, "longest_run": "Our DFT code, HSEsol relaxation (6 atoms, 3×3×3 k-mesh, 10 steps): 67 s on 16 vCPUs (Intel Xeon)"}, {"method": "PBE0", "program": "our DFT code", "caution": "Some of these results are doubtful; see the notes after them.", "values": {"formation energy": -0.765}, "volume_above_measured_percent": 29.4, "vCPU_hours": 0.27, "longest_run": "Our DFT code, PBE0 relaxation (6 atoms, 3×3×3 k-mesh, 11 steps): 34 s on 16 vCPUs (Intel Xeon)"}, {"method": "r²SCAN0", "program": "our DFT code", "values": {"formation energy": -0.812}, "volume_above_measured_percent": 7.8, "vCPU_hours": 0.14, "longest_run": "Our DFT code, r²SCAN0 relaxation (6 atoms, 3×3×3 k-mesh, 5 steps): 16 s on 16 vCPUs (Intel Xeon)"}, {"method": "r²SCANh", "program": "our DFT code", "values": {"formation energy": -0.782}, "volume_above_measured_percent": 7.8, "vCPU_hours": 0.14, "longest_run": "Our DFT code, r²SCANh relaxation (6 atoms, 3×3×3 k-mesh, 5 steps): 15 s on 16 vCPUs (Intel Xeon)"}], "the RPA": [{"method": "RPA", "program": "VASP 6.6.1", "structure_from": "r²SCAN+rVV10", "uncertainty_of_the_calculation": {"formation energy": 0.03, "cohesive energy": 0.05}, "notes": ["The RPA's orbitals, r²SCAN's and not PBEsol's, were chosen here partly because they matched measured energies and volumes slightly better, in tests that may have included this crystal."], "values": {"formation energy": -0.78, "cohesive energy": 4.09}}], "quantum Monte Carlo and coupled clusters": [{"method": "AFQMC", "program": "Our DFT code; VASP 6.6.1", "structure_from": "r²SCAN+rVV10", "uncertainty_of_the_calculation": {"cohesive energy": 0.06}, "notes": ["Our DFT code calculated the energy by auxiliary-field quantum Monte Carlo (AFQMC) for the structure that r²SCAN+rVV10 relaxed, in a supercell of 6 atoms at one k-point, with a basis made from PBEsol's orbitals. VASP carried it to the infinite crystal by the random-phase approximation (RPA) on Hartree–Fock orbitals."], "values": {"cohesive energy": 4.37}}, {"method": "diffusion Monte Carlo", "program": "QMCPACK 4.4.0; Quantum ESPRESSO 7.5", "structure_from": "r²SCAN+rVV10", "uncertainty_of_the_calculation": {"cohesive energy": 0.08}, "values": {"cohesive energy": 4.34}}]}, "without_a_value": [{"methods": ["AM05 in VASP"], "why": "It ran, and gave no value of this that we count. Its report says: Elemental S couldn't be calculated in AM05, so there is no formation energy."}], "notes_on_the_results": {"notes_on_several_methods": [{"methods": ["BLYP", "revPBE", "RPBE", "revTPSS", "B3LYP"], "note": "Its relaxation moved far from the starting structure, so its bonding may differ from the real crystal's."}, {"methods": ["BLYP", "PBE", "revPBE", "RPBE", "revTPSS", "B3LYP", "HSE06", "PBE0"], "note": "Its layers, chains or molecules are all but unbound in this functional, so its volume probably depends on where the relaxation stopped."}]}}